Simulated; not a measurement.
{"formula": "NaYbS2", "space_group": "R-3m", "property": "relaxed structure and ground state", "method": {"name": "BLYP", "program": "dft", "in_general": "The crystal is relaxed with density functional theory in a plane-wave PAW code, using BLYP, a GGA functional, with spin. DFT starts from a learned potential's guess (PET-MAD or PET-OMat) where that lies near the starting structure, and from the starting structure too where the guess goes far. A few collinear magnetic orders are tried wherever a moment survives, and the relaxation keeps the starting symmetry unless such an order lowers it. All this is at 0 K, for perfectly ordered crystals, without zero-point energy, spin–orbit coupling, a Hubbard U or long-range dispersion forces.", "caveats": ["The ground state's runs didn't search the filling of the open d or f shell, so a state of lower energy, perhaps with a gap, may have been missed."]}, "notes": ["Yb's 4f electrons are in the valence. Functionals often place such levels poorly, and we haven't tested BLYP on them."], "caution": "Some of these results are doubtful; see the notes after them.", "values": {"volume_Å3_per_atom": 23.66, "density_g_per_cm3": 4.56, "formation_energy_eV_per_atom": -1.651, "band_gap_eV": 0.0, "magnetic_order": "antiferromagnetic", "net_spin_moment_μB_per_formula_unit": 0.0, "largest_atomic_spin_moment_μB": 0.51}, "structure": {"cell": {"a": 4.033, "c": 20.16}, "sites": [["Na", "3a", 0, 0, 0], ["Yb", "3b", 0, 0, 0.5], ["S", "6c", 0, 0, 0.2413]], "relaxed_in": "BLYP", "starting_structure": "a measured one from the Crystallography Open Database", "before_relaxation": {"space_group": "R-3m", "cell": {"a": 3.901, "c": 19.736}, "sites": [["Na", "3a", 0, 0, 0], ["Yb", "3b", 0, 0, 0.5], ["S", "6c", 0, 0, 0.2428]]}}, "measured": ["Measured at 293 K: a = 3.901 Å and c = 19.736 Å (Schleid and Lissner, European Journal of Solid State and Inorganic Chemistry 30, 829, 1993; COD 4030532). The relaxed volume is 9.2% larger. In the measured cell, the relaxed fractional coordinates put every atom within 0.03 Å of its measured place."], "notes_on_the_results": {"notes": ["Relaxed NaYbS₂: space group R-3m, 4 atoms in the primitive cell, 23.66 Å³ per atom, 4.56 g/cm³", "Neighbours: Na has 6 S at 2.98 Å [NaS₆ octahedron, angles 85 to 95°]. Yb has 6 S at 2.77 Å [YbS₆ octahedron, angles 87 to 93°]. S has 3 Yb at 2.77 Å and 3 Na at 2.98 Å.", "Formation energy: −1.651 eV per atom, from bcc Na (space group Im-3m), fcc Yb (space group Fm-3m) and orthorhombic S₈ (space group Fddd).", "Magnetism: undecided, since the lowest states are too close to rank with confidence. One has a net moment of 0.7 μB per formula unit, and the results here are for another, which is antiferromagnetic, with no net moment. Spins are parallel out to 6.99 Å, and opposed in all of the Yb–Yb pairs at 7.11 Å and in none at 8.07 Å. The spins form alternating (001) layers, 6.7 Å apart. The moments within atomic spheres, whose radii are about 0.4 of each atom's shortest bond and so grow with it, are Yb ±0.51, S ±0.09 μB.", "This is the lowest state found from 11 collinear starts. On the structure relaxed from parallel spins, rougher runs with fewer k-points give the states these energies in meV per Yb, by the share of Yb–Yb pairs that are opposed: this order (none at 4.03 Å, none at 6.99 Å and all at 7.11 Å), −1.6; parallel, 0; 2/3 at 4.03 Å, 1/3 at 6.99 Å and 1/3 at 7.11 Å, +1.0; 2/3 at 4.03 Å, 2/3 at 6.99 Å and 1/3 at 7.11 Å, +1.4. With the full k-points, and relaxed only where that promised a gain, this state lies 2.2 meV per Yb below parallel spins. Relaxing this order promised next to no gain, so its structure is the one to which the parallel start relaxed. The list leaves out further states, from +1.9 up.", "Band gap (BLYP): none, so it is a metal. The density of states at the Fermi level, averaged over about 0.1 eV, is 1.27 per eV per atom."]}, "run_times": {"this_calculation": ["BLYP single point, 16 runs: from 2 s (4 atoms, 392 k-points, light settings) to 39 s (8 atoms, 196 k-points, spin-polarised, light settings) on 4 vCPUs, summing to 4.4 min.", "BLYP single point, 3 runs (spin-polarised): from 12 s (16 atoms, 108 k-points, light settings) to 19 s (8 atoms, 1,352 k-points) on 16 vCPUs, summing to 44 s.", "BLYP relaxation (4 atoms, 500 k-points, spin-polarised, 6 steps): 61 s on 4 vCPUs (AMD EPYC).", "BLYP relaxation (4 atoms, 2,704 k-points, spin-polarised, 5 steps): 30 s on 16 vCPUs (AMD EPYC).", "BLYP single point with band energies (8 atoms, 1,352 k-points, bands at 111 k-points, spin-polarised): 13 s on 16 vCPUs (AMD EPYC).", "Together these used 45 vCPU-minutes."]}}